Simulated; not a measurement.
{"material": "TiN(001) on PbO(001) (litharge structure)", "family": "metal films on ceramics with which they would react", "design": {"metal": "TiN(001)", "substrate": "PbO(001)"}, "interface": "TiN(001) on PbO(001) (litharge structure)", "metal_structure": "rock salt", "model": "A clean film on a clean face, at 0 K. It is strained to a common cell with at least six of its atoms to a layer, and never to a smaller one or a multiple of that, even where the two lattices match, so it usually meets the face at many different sites. The work of adhesion is the work to part them, or twice the metal's surface energy if that is less. The contact angle follows from it by the Young–Dupré equation.", "method": "r²SCAN+rVV10 with PAW, in the DFT code. The learned potential PET-MAD searched for the face's reconstruction and the film's placing, and DFT relaxed the lowest that it found, with the ceramic's lower half held and the film's outer layers rigid. There is no dipole correction. Each material's crystal, the ceramic's surface energy and the metal's were calculated once beforehand, and aren't among this design's timed runs. The crystals are from the DFT code, and a surface energy whose method isn't given above is from the DFT code.", "check_against_measurements": {"summary": "This method failed its check. On 45 pairs that would react, changes in the work of adhesion were 1.3 J/m² from those of liquid drops, mostly read at second hand, where 0.45 was allowed and predicting none gives 0.94. Under half of the large changes had the right sign. The drops' works were divided by 0.78, for temperature. A real drop lies on the products of its reaction, while this film lies on the unreacted crystal. The angle was not scored, and the height and any barrier are unchecked.", "properties": {}}, "warnings": ["A barrier below about 1 eV may be no barrier at all, since r²SCAN's Fermi level stops near its own conduction edge, which lies up to 0.8 eV below HSE06's.", "There is no spin–orbit coupling, which weakens the bonds of metallic bismuth, and lowers the conduction edge of a compound of lead or bismuth.", "The film is perfectly ordered, and none of its elements is let gather at a face. Its contact angle is only formal."], "work_of_adhesion_J_per_m2": 0.42, "work_to_part_J_per_m2": 0.42, "work_to_part_before_sides_relax_J_per_m2": 0.44, "work_to_part_by_PET_MAD_J_per_m2": 0.15, "given_back_as_sides_relax_J_per_m2": {"film": 0.01, "ceramic": 0.01}, "contact_angle_degrees": 140, "metal_surface_energy_J_per_m2": 1.78, "ceramic_surface_energy_mean_of_both_faces_J_per_m2": 0.19, "first_layer_above_highest_ceramic_atom_angstrom": 3.19, "first_layer_to_nearest_ceramic_atom": {"N–Pb": {"least_angstrom": 3.29, "mean_angstrom": 3.59, "film_atoms": 9, "film_atoms_near_the_least": 4, "near_means_within_angstrom": 0.35}, "N–O": {"least_angstrom": 4.33, "mean_angstrom": 4.45, "film_atoms": 9, "film_atoms_near_the_least": 8, "near_means_within_angstrom": 0.35}, "Ti–Pb": {"least_angstrom": 3.23, "mean_angstrom": 3.61, "film_atoms": 9, "film_atoms_near_the_least": 5, "near_means_within_angstrom": 0.35}, "Ti–O": {"least_angstrom": 4.56, "mean_angstrom": 4.62, "film_atoms": 9, "film_atoms_near_the_least": 9, "near_means_within_angstrom": 0.35}}, "in_the_top_angstrom_of_a_cell_of_the_bare_face": "1 Pb", "area_angstrom2": 79.2, "film_principal_strains": [-0.0073, -0.0073], "angle_as_laid_between_film_shortest_in_plane_bond_and_face_shortest_repeat_degrees": 18.4, "k_mesh": [3, 3, 1], "electron_barrier_with_HSE06_edges_eV": 0.1, "ceramic_HSE06_gap_on_its_mesh_eV": 1.89, "barrier_range_over_the_middle_atoms_eV": 0.07, "barrier_definition": "The bulk's HSE06 conduction edge, lined up on the electrostatic potential at the slab's middle atoms, less the slab's r²SCAN+rVV10 Fermi level. The range is the span of those atoms' line-ups. That span is between single sites of a thin, relaxed slab, and isn't the mean's error. In 173 test designs the innermost atoms alone moved the mean by at most about 0.25 eV.", "crystals": ["PbO is indexed in P4/nmm, with a = 3.979 Å, c = 5.008 Å, as DFT relaxed it. It started from the Crystallography Open Database's entry 9012701, which PET-MAD relaxed first."], "structure_relaxed_by_PET_MAD": {"cell_angstrom": [[3.979, 7.958, 0.0], [-7.958, 3.979, 0.0], [0.0, 0.0, 28.549]], "elements": ["Pb", "Pb", "Pb", "Pb", "Pb", "O", "O", "O", "O", "O", "O", "O", "O", "O", "O", "Pb", "Pb", "Pb", "Pb", "Pb", "Pb", "Pb", "Pb", "Pb", "Pb", "O", "O", "O", "O", "O", "O", "O", "O", "O", "O", "Pb", "Pb", "Pb", "Pb", "Pb", "Ti", "Ti", "Ti", "Ti", "Ti", "Ti", "Ti", "Ti", "Ti", "N", "N", "N", "N", "N", "N", "N", "N", "N", "Ti", "Ti", "Ti", "Ti", "Ti", "Ti", "Ti", "Ti", "Ti", "N", "N", "N", "N", "N", "N", "N", "N", "N", "Ti", "Ti", "Ti", "Ti", "Ti", "Ti", "Ti", "Ti", "Ti", "N", "N", "N", "N", "N", "N", "N", "N", "N", "Ti", "Ti", "Ti", "Ti", "Ti", "Ti", "Ti", "Ti", "Ti", "N", "N", "N", "N", "N", "N", "N", "N", "N"], "positions_angstrom": [[-3.98, 5.969, 5.5], [-3.98, 9.948, 5.5], [-0.001, 1.99, 5.5], [-0.001, 5.969, 5.5], [-3.98, 1.99, 5.5], [-3.981, 3.981, 6.695], [-3.981, 7.96, 6.695], [-0.002, 0.002, 6.695], [-0.002, 3.981, 6.695], [-0.002, 7.96, 6.695], [-1.992, 5.97, 6.697], [-1.992, 9.948, 6.697], [-5.97, 5.97, 6.697], [1.987, 5.97, 6.697], [-1.992, 1.991, 6.697], [-1.99, 3.979, 7.889], [-1.99, 7.958, 7.889], [-5.968, 3.979, 7.889], [1.989, 3.979, 7.889], [1.989, 7.958, 7.889], [-4.019, 5.962, 10.921], [-3.974, 9.95, 10.856], [0.034, 2.018, 10.92], [-0.012, 6.018, 10.912], [-3.957, 1.966, 10.928], [-3.983, 3.958, 12.117], [-4.018, 7.974, 12.066], [0.039, -0.002, 12.054], [-0.003, 4.035, 12.101], [0.009, 7.968, 12.18], [-2.026, 5.985, 12.098], [-1.997, 9.916, 12.064], [-5.978, 5.978, 12.182], [2.002, 6.015, 12.055], [-1.949, 2.007, 12.12], [-1.987, 4.003, 13.283], [-2.042, 7.961, 13.277], [-5.971, 3.927, 13.278], [-5.977, 8.027, 13.273], [2.057, 7.967, 13.276], [-5.998, 16.029, 16.765], [-3.341, 14.702, 16.813], [-8.651, 17.36, 16.815], [-7.33, 13.376, 16.816], [-4.686, 12.052, 16.79], [-9.979, 14.719, 16.79], [-4.672, 18.687, 16.811], [-2.019, 17.346, 16.795], [-7.313, 20.011, 16.794], [-4.005, 16.694, 16.623], [-1.352, 15.362, 16.647], [-6.661, 18.025, 16.625], [-5.337, 14.039, 16.624], [-2.685, 12.725, 16.637], [-7.991, 15.37, 16.624], [-6.671, 11.387, 16.641], [-4.01, 10.063, 16.606], [-9.308, 12.721, 16.642], [-6.661, 18.018, 18.821], [-4.015, 16.693, 18.82], [-1.354, 15.371, 18.829], [-7.986, 15.371, 18.82], [-5.338, 14.046, 18.819], [-2.689, 12.713, 18.826], [-9.319, 12.721, 18.828], [-6.661, 11.386, 18.827], [-4.01, 10.065, 18.816], [-5.998, 16.031, 18.788], [-3.346, 14.705, 18.804], [-8.651, 17.357, 18.806], [-7.325, 13.379, 18.806], [-4.674, 12.052, 18.794], [-9.978, 14.707, 18.795], [-4.673, 18.684, 18.804], [-2.019, 17.356, 18.796], [-7.323, 20.011, 18.797], [-5.998, 16.034, 20.936], [-3.346, 14.707, 20.936], [-8.651, 17.36, 20.936], [-7.324, 13.381, 20.936], [-4.672, 12.055, 20.936], [-9.977, 14.707, 20.936], [-4.672, 18.686, 20.936], [-2.019, 17.36, 20.936], [-7.324, 20.012, 20.936], [-4.009, 16.697, 20.936], [-1.356, 15.37, 20.936], [-6.661, 18.023, 20.936], [-5.335, 14.044, 20.936], [-2.682, 12.718, 20.936], [-7.988, 15.37, 20.936], [-6.661, 11.392, 20.936], [-4.009, 10.065, 20.936], [-9.314, 12.718, 20.936], [-6.661, 18.023, 23.049], [-4.009, 16.697, 23.049], [-1.356, 15.37, 23.049], [-7.988, 15.37, 23.049], [-5.335, 14.044, 23.049], [-2.682, 12.718, 23.049], [-9.314, 12.718, 23.049], [-6.661, 11.392, 23.049], [-4.009, 10.065, 23.049], [-5.998, 16.034, 23.049], [-3.346, 14.707, 23.049], [-8.651, 17.36, 23.049], [-7.324, 13.381, 23.049], [-4.672, 12.055, 23.049], [-9.977, 14.707, 23.049], [-4.672, 18.686, 23.049], [-2.019, 17.36, 23.049], [-7.324, 20.012, 23.049]]}, "structure_relaxed_by_DFT": {"cell_angstrom": [[3.979, 7.958, 0.0], [-7.958, 3.979, 0.0], [0.0, 0.0, 28.549]], "elements": ["Pb", "Pb", "Pb", "Pb", "Pb", "O", "O", "O", "O", "O", "O", "O", "O", "O", "O", "Pb", "Pb", "Pb", "Pb", "Pb", "Pb", "Pb", "Pb", "Pb", "Pb", "O", "O", "O", "O", "O", "O", "O", "O", "O", "O", "Pb", "Pb", "Pb", "Pb", "Pb", "Ti", "Ti", "Ti", "Ti", "Ti", "Ti", "Ti", "Ti", "Ti", "N", "N", "N", "N", "N", "N", "N", "N", "N", "Ti", "Ti", "Ti", "Ti", "Ti", "Ti", "Ti", "Ti", "Ti", "N", "N", "N", "N", "N", "N", "N", "N", "N", "Ti", "Ti", "Ti", "Ti", "Ti", "Ti", "Ti", "Ti", "Ti", "N", "N", "N", "N", "N", "N", "N", "N", "N", "Ti", "Ti", "Ti", "Ti", "Ti", "Ti", "Ti", "Ti", "Ti", "N", "N", "N", "N", "N", "N", "N", "N", "N"], "positions_angstrom": [[-3.98, 5.969, 5.5], [-3.98, 9.948, 5.5], [-0.001, 1.99, 5.5], [-0.001, 5.969, 5.5], [-3.98, 1.99, 5.5], [-3.981, 3.981, 6.695], [-3.981, 7.96, 6.695], [-0.002, 0.002, 6.695], [-0.002, 3.981, 6.695], [-0.002, 7.96, 6.695], [-1.992, 5.97, 6.697], [-1.992, 9.948, 6.697], [-5.97, 5.97, 6.697], [1.987, 5.97, 6.697], [-1.992, 1.991, 6.697], [-1.99, 3.979, 7.889], [-1.99, 7.958, 7.889], [-5.968, 3.979, 7.889], [1.989, 3.979, 7.889], [1.989, 7.958, 7.889], [-4.028, 5.946, 10.593], [-3.981, 9.943, 10.495], [0.04, 2.016, 10.59], [-0.021, 6.018, 10.587], [-3.951, 1.951, 10.596], [-3.979, 3.934, 11.778], [-4.037, 7.969, 11.696], [0.054, -0.014, 11.684], [-0.008, 4.033, 11.762], [0.007, 7.962, 11.866], [-2.038, 5.972, 11.761], [-2.002, 9.891, 11.688], [-5.975, 5.964, 11.867], [2.002, 6.024, 11.691], [-1.939, 2.002, 11.78], [-1.988, 3.992, 12.952], [-2.064, 7.962, 12.938], [-5.98, 3.899, 12.939], [-5.972, 8.034, 12.939], [2.072, 7.955, 12.94], [-5.995, 16.026, 16.177], [-3.343, 14.701, 16.225], [-8.648, 17.355, 16.227], [-7.325, 13.375, 16.227], [-4.683, 12.044, 16.206], [-9.98, 14.714, 16.203], [-4.671, 18.68, 16.225], [-2.015, 17.343, 16.212], [-7.312, 20.01, 16.209], [-4.003, 16.692, 16.07], [-1.346, 15.354, 16.103], [-6.661, 18.019, 16.073], [-5.333, 14.033, 16.072], [-2.688, 12.724, 16.094], [-7.989, 15.364, 16.074], [-6.672, 11.379, 16.1], [-4.008, 10.058, 16.052], [-9.302, 12.72, 16.096], [-6.657, 18.008, 18.234], [-4.017, 16.688, 18.234], [-1.349, 15.37, 18.24], [-7.978, 15.367, 18.233], [-5.336, 14.047, 18.233], [-2.687, 12.704, 18.238], [-9.32, 12.719, 18.238], [-6.654, 11.381, 18.239], [-4.006, 10.06, 18.23], [-5.997, 16.027, 18.226], [-3.342, 14.7, 18.226], [-8.651, 17.355, 18.225], [-7.324, 13.373, 18.226], [-4.672, 12.051, 18.226], [-9.973, 14.703, 18.225], [-4.669, 18.683, 18.226], [-2.02, 17.352, 18.226], [-7.322, 20.004, 18.226], [-5.997, 16.028, 20.358], [-3.344, 14.701, 20.358], [-8.65, 17.354, 20.358], [-7.323, 13.375, 20.358], [-4.671, 12.049, 20.358], [-9.976, 14.701, 20.358], [-4.671, 18.68, 20.358], [-2.018, 17.354, 20.358], [-7.323, 20.007, 20.358], [-4.008, 16.691, 20.358], [-1.355, 15.364, 20.358], [-6.66, 18.017, 20.358], [-5.334, 14.038, 20.358], [-2.681, 12.712, 20.358], [-7.986, 15.364, 20.358], [-6.66, 11.386, 20.358], [-4.008, 10.059, 20.358], [-9.313, 12.712, 20.358], [-6.66, 18.017, 22.471], [-4.008, 16.691, 22.471], [-1.355, 15.364, 22.471], [-7.986, 15.364, 22.471], [-5.334, 14.038, 22.471], [-2.681, 12.712, 22.471], [-9.313, 12.712, 22.471], [-6.66, 11.386, 22.471], [-4.008, 10.059, 22.471], [-5.997, 16.028, 22.471], [-3.344, 14.701, 22.471], [-8.65, 17.354, 22.471], [-7.323, 13.375, 22.471], [-4.671, 12.049, 22.471], [-9.976, 14.701, 22.471], [-4.671, 18.68, 22.471], [-2.018, 17.354, 22.471], [-7.323, 20.007, 22.471]]}, "notes_on_the_results": {"warnings": ["By PET-MAD's energies of known phases, these two would react, by 0.18 eV an atom. This is their contact before any new phase has grown."]}, "run_times": ["search of a film's placings with PET-MAD (112 atoms): 61 s on 16 vCPUs (AMD EPYC).", "r²SCAN+rVV10 relaxation of a slab, 5 runs (40 to 112 atoms): 42 to 111 s each on 16 vCPUs (Intel Xeon).", "r²SCAN+rVV10 relaxation of a joined cell (112 atoms): 2,044 s on 16 vCPUs (Intel Xeon).", "r²SCAN+rVV10 relaxation of a bare slab, 2 runs (40 atoms): 63 to 74 s each on 16 vCPUs (AMD EPYC, Intel Xeon).", "r²SCAN+rVV10 relaxation of a bare film in the DFT code, 2 runs (72 atoms): 154 to 178 s each on 16 vCPUs (AMD EPYC, Intel Xeon).", "r²SCAN+rVV10 single point of a crystal (4 atoms): 4 s on 16 vCPUs (AMD EPYC).", "HSE06 single point of a crystal (4 atoms): 8 s on 16 vCPUs (AMD EPYC).", "r²SCAN+rVV10 single point of a joined cell (112 atoms): 98 s on 16 vCPUs (Intel Xeon)."]}